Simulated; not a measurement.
{"formula": "NaAg2AcF8", "space_group": "I422", "property": "magnetic ordering temperature, exchange couplings and magnons", "method": {"name": "r²SCAN fit to collinear orders' energies, with a classical Monte Carlo", "program": "The DFT code and UppASD 6.0.2", "known_error": "Our tests had too few crystals with such spins to give its error."}, "notes": ["The couplings are from the energies of collinear orders, with the relaxed crystal held. 14 runs were made, in cells of up to 24 atoms. The k-meshes have 30 to 75 points.", "The magnons are from linear spin-wave theory without anisotropy.", "The Curie–Weiss temperature is much rougher than an ordering temperature, and can have the wrong sign where couplings compete.", "A coupling's neighbours are the number of such pairs that an atom of its first site has, on average.", "With the same couplings, quantum spins S would have mean-field and Curie–Weiss temperatures (S + 1)/S times as large as these classical ones.", "The values leave out spin–orbit coupling.", "The remaining notes are on the crystal's structure and ground state.", "r²SCAN can choose the wrong magnetic order, or give one to a crystal that really has none."], "caution": "The crystal's structure or ground state is in some doubt; see the notes after the results.", "structure": {"cell": {"a": 5.693, "c": 11.228}, "sites": [["Na", "2a", 0, 0, 0], ["Ag", "4d", 0, 0.5, 0.25], ["Ac", "2b", 0, 0, 0.5], ["F", "16k", 0.192, 0.3136, 0.6218]], "relaxed_in": "r²SCAN", "starting_structure": "a calculated one, made by putting other elements into a structure from the Materials Project or the Crystallography Open Database and relaxing it with the learned potential PET-OMat"}, "values": {"neel_temperature_K": 7.2, "mean_field_temperature_K": 9.2, "curie_weiss_temperature_K": -5.5, "model_keeps_the_order": true, "magnon_bandwidth_meV": 6.8, "fastest_magnon_speed_km_per_s": 3.2, "slowest_magnon_speed_km_per_s": 1.7, "mean_spins_with_what_they_induce_μB": {"Ag": 1.0}, "chief_couplings": [{"pair": "Ag–Ag", "distance_Å": 4.03, "neighbours": 4, "spins": "parallel", "J_meV": 0.18}, {"pair": "Ag–Ag", "distance_Å": 5.61, "neighbours": 2, "spins": "opposed", "J_meV": 0.0}, {"pair": "Ag–Ag", "distance_Å": 5.69, "neighbours": 4, "spins": "parallel", "J_meV": -0.06}, {"pair": "Ag–Ag", "distance_Å": 6.91, "neighbours": 4, "spins": "opposed", "J_meV": -0.41}, {"pair": "Ag–Ag", "distance_Å": 6.91, "neighbours": 4, "spins": "opposed", "J_meV": -0.07}, {"pair": "Ag–Ag", "distance_Å": 8.0, "neighbours": 8, "spins": "opposed", "J_meV": 0.0}]}, "ground_state": {"method": "r²SCAN", "program": "dft", "energy_above_hull_meV_per_atom": 27, "magnetic_order": "antiferromagnetic"}, "notes_on_the_results": {"notes": ["They are fitted to E = −Σ J e·e over pairs of unit vectors, so a positive J favours parallel spins. There are 7 couplings, out to 8.0 Å, which take in those of longer bonds. The fit misses the energies by 0.00 meV per spin, where those energies span 2.7 meV per spin. Divalent silver is like divalent copper, for which KCuF₃ came out over four times too warm, and it has hardly been tested here.", "All of one atom's couplings add up to: Ag +2.39 meV. In such a sum each counts as positive where it favours this order. In the model, parallel spins lie 1.9 meV per spin above this order, with the structure held.", "In the model this order is stable against every small turn, so no spiral, canting or other order lies lower.", "The remaining notes are on the crystal's structure and ground state.", "Without a U, the gap in r²SCAN of a compound with moments on an open d shell can be several times too narrow."]}, "run_times": {"this_property": ["r²SCAN single point, 11 runs (spin-polarised): from 31 s (12 atoms, 75 k-points) to 2.8 min (24 atoms, 32 k-points) on 4 vCPUs (Intel Xeon), summing to 15 min.", "r²SCAN single point, 3 runs (24 atoms, 30 k-points, spin-polarised): 30 to 48 s each on 16 vCPUs (Intel Xeon), summing to 1.8 min.", "UppASD, classical Heisenberg Monte Carlo temperature scan with the model's ground state and spin waves (4 spins and 52 couplings per cell, supercells of some thousands of spins): 18 s on 16 vCPUs (Intel Xeon).", "Together these used 93 vCPU-minutes."]}}